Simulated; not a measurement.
{"formula": "TiPd6Al2", "space_group": "C2/m", "property": "orbital make-up of the electronic states", "method": {"name": "r²SCAN, with Löwdin's projections of the states", "program": "our DFT code", "known_error": "In our tests on 61 crystals, our DFT code and VASP agreed within 0.05 eV on a centre and 1 point on a share nine times in ten, but another choice of orbitals often changes a share by 10 to 60% of itself, and typically moves a centre by 0.1 eV, or by 0.3 for an early metal's d and 0.7 for a metal's p."}, "notes": ["Our DFT code projects the states on free atoms' orbitals, made orthogonal by Löwdin's method, and our own script averages over energy, so counts and shares are approximate.", "A shell's centre is the mean energy of the middle 80% of its filled states, over all its element's atoms, and its marks are the means around their 10% and 90% points. Its count includes its share of the bonds, so a formally empty shell has one too.", "Energies are from the Fermi level, and states are counted down to −12 eV, or −17 for Ti 3d and Al 3p. A shell may have gaps between its marks, so its centre is a mean and needn't be a level. Weight in a distant band can pull a mark far out, and the centre too.", "Densities of states are of both spins, and are converged to about 5%, except beside narrow peaks and in dips. Those at the Fermi level are averaged over about 0.1 eV, so beside a steep edge they take in its tail.", "The rest of the states lies in shells that aren't named, such as most elements' outer s, or in no orbital, as between the atoms. Most metals' empty p shells aren't projected on, so their neighbours' counts and shares take in part of that weight."], "structure": {"cell": {"a": 8.408, "b": 4.06, "c": 7.999, "beta": 103.2}, "sites": [["Ti", "2a", 0, 0, 0], ["Pd", "4i", 0.0086, 0, 0.3149], ["Pd", "4i", 0.3379, 0, 0.441], ["Pd", "4i", 0.3441, 0, 0.0924], ["Al", "4i", 0.309, 0, 0.7523]], "relaxed_in": "r²SCAN", "starting_structure": "a calculated one from the Alexandria database"}, "values": {"filled_shells": {"Ti 3d": {"electrons_per_atom": 2.7, "centre_eV": -2.81, "lower_mark_eV": -5.3, "upper_mark_eV": -0.3}, "Pd 4d": {"electrons_per_atom": 9.3, "centre_eV": -3.37, "lower_mark_eV": -5.2, "upper_mark_eV": -1.5}, "Al 3p": {"electrons_per_atom": 2.2, "centre_eV": -3.62, "lower_mark_eV": -5.8, "upper_mark_eV": -0.5}}, "states_at_the_fermi_level_per_eV_per_atom": 0.44, "mean_states_per_eV_per_atom_in_ranges_from_the_fermi_level": {"−1.5 to 0 eV": 0.56, "−0.3 to 0 eV": 0.49, "0 to 0.3 eV": 0.39, "0 to 1.5 eV": 0.59}, "shares_at_the_fermi_level_percent": {"Pd 4d": 40, "Ti 3d": 23, "Al 3p": 21, "the rest": 15}, "states_at_the_fermi_level_per_eV_per_atom_of_its_element": {"Ti 3d": 0.9, "Pd 4d": 0.27, "Al 3p": 0.42}}, "ground_state": {"method": "r²SCAN", "program": "our DFT code", "energy_above_hull_meV_per_atom": 76, "magnetic_order": "none"}, "notes_on_the_results": {"notes": ["Within 1.5 eV of the Fermi level the density of states, per eV and atom and averaged over about 0.1 eV, is highest (0.99) at the lower end of that range. Within 1.5 eV of the Fermi level it is lowest (0.35) at +0.25 eV."]}, "run_times": {"this_property": ["Our DFT code, r²SCAN single point with density of states (9 atoms, 500 k-points, 2,916-point k-mesh for the density of states): 35 s on 16 vCPUs (AMD EPYC)."]}}